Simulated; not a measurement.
{"formula": "ReO2Br2", "space_group": "I4/mmm", "property": "relaxed structure and formation energy", "method": {"name": "r²SCAN+rVV10", "program": "dft", "known_error": "On layered crystals in our tests, it missed measured formation enthalpies by 0.08 eV per atom and volumes by 1.9% on average. Its competing phases and elements may have used any of our builds. Put on one zero, their energies agreed within 0.13 meV per atom in nine of ten, but about one magnetic run in fifty ended in another state."}, "notes": ["A learned potential took the relaxation's first steps, and DFT finished it. No distortion of lower symmetry was looked for, except any that an order of spins or orbitals brings, so the crystal may be unstable against one.", "The values with spin–orbit coupling rest on a further run, with no atom moved and the spins started along c. All the others leave it out.", "The hull is built from a list of measured and predicted phases of these elements, in the same method. Most of those were relaxed by a learned potential and then loosely by DFT, which in a few left the potential's cell as it was.", "In our tests the cohesive energies of 22 transition metals missed by 0.4 eV per atom on average, and a compound carries its elements' errors in proportion.", "The states at the Fermi level are averaged over about 0.1 eV.", "The formation energy is relative to hcp Re, O₂ molecules and solid Br₂.", "Our list of phases has no other structure of this formula, so none was compared.", "Without a U, r²SCAN+rVV10 can turn an insulating oxide or halide with moments into a metal.", "r²SCAN+rVV10 can give a metal moments that are too large, or that the real one lacks, and can choose the wrong order."], "structure": {"cell": {"a": 3.72, "c": 15.169}, "sites": [["Re", "2a", 0, 0, 0], ["O", "4c", 0, 0.5, 0], ["Br", "4e", 0, 0, 0.1632]], "relaxed_in": "r²SCAN+rVV10", "before_relaxation": {"source": "a calculated one from the Open Quantum Materials Database", "space_group": "I4/mmm", "cell": {"a": 3.767, "c": 14.927}, "sites": [["Re", "2a", 0, 0, 0], ["O", "4c", 0, 0.5, 0], ["Br", "4e", 0, 0, 0.1668]]}}, "values": {"formation_energy_eV_per_atom": -1.123, "energy_above_hull_meV_per_atom": 0, "cohesive_energy_eV_per_atom": 4.46, "band_gap_eV": 0.0, "states_at_fermi_level_per_eV_per_atom": 0.43, "unenhanced_sommerfeld_coefficient_mJ_per_K2_per_mol_of_atoms": 1.0, "density_g_per_cm3": 5.98, "volume_Å3_per_atom": 20.99, "magnetic_order": "antiferromagnetic", "kind_of_order_is_decided_in_this_method": true, "net_moment_μB_per_formula_unit": 0.0, "formation_energy_with_spin_orbit_eV_per_atom": -1.116, "band_gap_with_spin_orbit_eV": 0.0, "states_at_fermi_level_with_spin_orbit_per_eV_per_atom": 0.48, "dimensions_of_bonding": 2, "is_polar": false, "nearest_neighbours_Å": {"Re–O": 1.86, "Re–Br": 2.47}, "neighbours": {"Re": "4 O at 1.86 Å and 2 Br at 2.47 Å [ReO₄Br₂ octahedron]", "O": "2 Re at 1.86 Å (180° apart)", "Br": "1 Re at 2.47 Å"}, "shortest_distances_of_other_pairs_Å": {"Re–Re": 3.72}, "lowest_mixture_of_other_formulas": [{"formula": "ReOBr4", "space_group": "I4/m", "share_of_atoms": 0.6, "formation_energy_eV_per_atom": -0.673, "structure_is_by_analogy": true}, {"formula": "ReO3", "space_group": "Im-3", "share_of_atoms": 0.4, "formation_energy_eV_per_atom": -1.776, "structure_is_from": "the Materials Project"}], "energy_above_that_mixture_meV_per_atom": -9}, "notes_on_the_results": {"notes": ["Through its 4 O and 2 Br, Re shares corners with 4 Re (Re–O–Re 180°).", "The strongest bonds, judged by their lengths, form layers, and the shortest contact between those is Br–Br at 3.72 Å."]}, "run_times": {"relaxation_and_ground_state": ["The learned potential PET-MAD, first guess at the structure, which DFT may not use (5 atoms): 10 s on 4 vCPUs (Intel Xeon).", "r²SCAN+rVV10 single point, 15 runs: from 5 s (5 atoms, 243 k-points, light settings) to 26 s (10 atoms, 64 k-points, spin-polarised, light settings) on 4 vCPUs (Intel Xeon), summing to 2.3 min.", "r²SCAN+rVV10 single point, 3 runs (spin-polarised, light settings): from 3 s (10 atoms, 100 k-points) to 6 s (10 atoms, 64 k-points) on 16 vCPUs (AMD EPYC), summing to 14 s.", "r²SCAN+rVV10 relaxation, 7 runs (spin-polarised): from 6 s (5 atoms, 400 k-points, 7 steps) to 14 s (5 atoms, 800 k-points, 4 steps) on 16 vCPUs, summing to 79 s.", "r²SCAN+rVV10 single point with band energies (10 atoms, 400 k-points, bands at 123 k-points, spin-polarised): 23 s on 16 vCPUs (Intel Xeon).", "r²SCAN+rVV10 single point with density of states (10 atoms, 98 k-points, 784-point k-mesh for the density of states, spin-polarised): 5 s on 16 vCPUs (AMD EPYC).", "r²SCAN+rVV10+SOC single point with density of states (10 atoms, 98 k-points, 784-point k-mesh for the density of states): 45 s on 16 vCPUs (Intel Xeon).", "Together these used 54 vCPU-minutes."]}}